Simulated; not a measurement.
{"formula": "Cu2CdSnSe2S2", "space_group": "Fmm2", "property": "lattice thermal conductivity", "of": {"temperature_K": 600}, "method": {"name": "the phonons' Boltzmann equation with three-phonon, four-phonon and isotope scattering, and wave-like tunnelling between branches, on forces from r²SCAN", "program": "The DFT code, phono3py 4.13 and FourPhonon 1.3, with our own scripts for the force constants", "known_error": "In our tests near 300 K, some in PBEsol, crystals that were too anharmonic for this method or had imaginary modes came out at 0.3 to 4 times the measured value."}, "notes": ["Se and S are ordered here on sites with like surroundings, over which a real sample may mix them at random. The conductivity is the ordered model's. Scattering by disorder is left out, so the disordered alloy's may be several times lower, above all where it mixes unlike masses.", "Wavevectors q are in the reciprocal axes of the conventional cell.", "The values leave out spin–orbit coupling.", "The remaining notes are on the crystal's structure and ground state.", "r²SCAN puts Cu's and Ag's filled d levels too high, so such a compound's gap is typically 0.6 to 1.1 eV too narrow, and can close."], "caution": "Some of these results are doubtful; see the notes after them.", "structure": {"cell": {"a": 8.08, "b": 8.071, "c": 11.194}, "sites": [["Cu", "8b", 0.25, 0.25, 0], ["Cd", "4a", 0, 0, 0.2282], ["Sn", "4a", 0, 0, 0.7345], ["Se", "8d", 0.2464, 0, 0.8776], ["S", "8c", 0, 0.2393, 0.5976]], "relaxed_in": "r²SCAN", "starting_structure": "a calculated one from the Open Quantum Materials Database"}, "values": {"conductivity_W_per_m_K": null}, "ground_state": {"method": "r²SCAN", "program": "dft", "energy_above_hull_meV_per_atom": 20, "magnetic_order": "none"}, "notes_on_the_results": {"notes": ["The conductivity isn't settled, since in displacements as large as thermal motion's at 600 K the cubic forces are 32.1% of the harmonic ones, and we trust force constants of the lattice at rest only up to 30%. The fitted force constants give no imaginary phonon.", "Its phonons' widths are on average 9.0% of their frequencies, where we trust this perturbation theory only up to 8%. Without four-phonon scattering, whose calculated rates are unsure once they are so high, the mean width would be 4.8%. The solution itself came to 2.16 W/(m K), as a mean over directions. That and the figures below may be far off, and count as no values. In our tests, crystals that were too anharmonic mostly came out at 0.4 to 0.9 times their measured conductivities, but CuI at 4 times. The force constants were fitted to the forces in 178 randomly displaced supercells, without the long-range forces of Born charges, for which the crystal's gap in r²SCAN is too narrow.", "By direction, the solution came to 2.29 W/(m K) along a, 2.31 along b and 1.88 along c.", "The heat capacity is 1.79 MJ/(m³ K). In displacements as large as classical thermal motion's, the cubic forces are 32% of the harmonic ones. The strongest bonds set that figure, which says little of a loosely held atom. Over all the modes, most of which carry little heat, the phonons' widths are on average 9.0% of their frequencies, and would be 4.8% without four-phonon scattering. Four-phonon collisions make 32% of the scattering of those that carry the heat.", "Half of the heat is carried by phonons below 26 cm⁻¹, and nine tenths below 59, in a spectrum that reaches 329 and whose widest gap runs from 281 to 302. Half is carried by free paths of over 84 nm, in modes that hold 0.32% of the heat capacity. Half is carried by phonons that are faster than 2.1 km/s, and half by those that live longer than 37 ps. These medians follow whichever modes still carry the heat, so more scattering can raise them.", "By frequency, 22% of the heat is carried below 20 cm⁻¹, and from there, in steps of 10 cm⁻¹, the shares are 38, 20, 9, 2, 3, 2 and 1%, with 4% above 90. By branch, counted from the lowest at each wavevector, the first 6 carry 34, 31, 24, 1, 1 and 2%, and the other 18 together 7%.", "These are the 8 modes with the largest shares of the heat on this mesh of 1,620 wavevectors, each with its number of equivalent wavevectors, its frequency, speed and lifetime, and their joint share: branch 3 at q = (0, 0, 1/5), ×2, 24 cm⁻¹, 3.9 km/s, 82 ps, 4.0%; branch 3 at q = (0, 1/9, 0), ×2, 20 cm⁻¹, 4.3 km/s, 81 ps, 3.4%; branch 3 at q = (1/9, 1/9, 0), ×4, 26 cm⁻¹, 3.9 km/s, 49 ps, 3.0%; branch 3 at q = (1/9, 0, 0), ×2, 21 cm⁻¹, 4.5 km/s, 65 ps, 2.9%; branch 3 at q = (1/9, 0, 1/5), ×4, 33 cm⁻¹, 4.2 km/s, 30 ps, 2.5%; branch 2 at q = (1/9, 0, 0), ×2, 11 cm⁻¹, 2.4 km/s, 190 ps, 2.5%; branch 3 at q = (0, 1/9, 1/5), ×4, 32 cm⁻¹, 4.1 km/s, 28 ps, 2.3%; branch 1 at q = (1/9, 1/9, 1/5), ×8, 14 cm⁻¹, 1.6 km/s, 100 ps, 2.2%. The modes nearest Γ also stand for the longer waves that the mesh misses, so their shares, and those of the lowest frequencies, depend on the mesh. The four-phonon rates are sampled at random, so the lifetime and share of a mode that is scattered mostly that way can be far off.", "It would be 49% higher without four-phonon scattering, the same with one isotope of each element, and the same by relaxation times, which treat every collision as resisting the flow. Tunnelling between modes gives 7% of it, or 0.14 W/(m K), which is left out of the shares of the heat above. Our own correction for the longest sound waves, which phono3py's mesh samples poorly, gives 15% of the conductivity. In grains of 100 nm, whose walls scatter every phonon, it is 1.23 W/(m K), or 57% as much. Of the heat in those grains, tunnelling aside, half is carried below 33 cm⁻¹ and nine tenths below 77, and the lowest three branches carry 81%. With the bulk crystal's tunnelling, the conductivity within such a grain is 1.34 W/(m K) along a, 1.36 along b and 1.01 along c. Tunnelling isn't calculated again for the mean values without four-phonon scattering, with one isotope of each element and in grains, but is held at 0.14 W/(m K).", "By the fitted force constants, the lowest optical mode at Γ is 52 cm⁻¹, moving the atoms mostly along b, with 37% of its kinetic energy on Cd, 29% on Cu and 19% on Se; and the lowest mode of the waves that double the cell, at the zone-boundary point q = (1, 0, 0), is 40 cm⁻¹, moving the atoms mostly along a, with 43% of its kinetic energy on Cd, 34% on Se and 22% on Sn. Under 40 cm⁻¹ the fit can be off by tens of cm⁻¹, and can hide a weak instability.", "At 600 K its phonons are strongly damped. Heat then also shifts their frequencies, which is left out, and can change the value by a third or more.", "A separate calculation of its harmonic spectrum, by frozen waves, found no imaginary mode at its own wavevectors."]}, "run_times": {"this_property": ["Drawing of randomly displaced supercells: 2 s on 4 vCPUs (AMD EPYC).", "r²SCAN single point, 182 runs: from 13 s (24 atoms, 32 k-points) to 1.8 min (32 atoms, 40 k-points) on 16 vCPUs, summing to 91 min.", "phono3py and FourPhonon, phonon Boltzmann transport with three-phonon scattering and randomly sampled four-phonon processes, after a fit of force constants to given forces (8 atoms, 1,620 three-phonon q-points): 7.2 min on 16 vCPUs (AMD EPYC).", "Together these used 26 vCPU-hours."]}}